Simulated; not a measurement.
{"formula": "PbSiH2F8", "space_group": "C2/m", "property": "band gap", "method": {"name": "HSE06, without phonons or spin–orbit coupling, but for the values that name the coupling", "program": "dft", "known_error": "In our tests on ten halides of Tl or Pb, HSE06 without spin–orbit coupling missed the measured gap by 0.3 eV on average, either way."}, "notes": ["The change that spin–orbit coupling makes to the gap is from HSE06 made self-consistent with it.", "In our tests on five halides of Tl or Pb, HSE06's gap with the coupling was 0.4 to 1.0 eV narrower than the measured one.", "Coordinates of k are in the reciprocal axes of the conventional cell."], "values": {"band_gap_eV": 6.39, "gap_type": "indirect", "valence_top_at": "zone-boundary point k = (0.5, 0.5, −0.5)", "conduction_bottom_at": "zone-boundary point k = (1, 0, 0)", "least_direct_gap_eV": 6.55, "least_direct_gap_at": "zone-boundary point k = (1, 0, −0.5)", "band_gap_with_spin_orbit_eV": 5.9, "least_direct_gap_with_spin_orbit_eV": 6.04}, "structure": {"cell": {"a": 8.26, "b": 5.081, "c": 6.791, "beta": 103.78}, "sites": [["Pb", "2a", 0, 0, 0], ["Si", "2c", 0, 0, 0.5], ["H", "4i", 0.2825, 0, 0.7613], ["F", "4i", 0.2116, 0, 0.5589], ["F", "4i", 0.315, 0, 0.9147], ["F", "8j", -0.0034, 0.2315, 0.3203]], "relaxed_in": "r²SCAN+rVV10", "starting_structure": "a calculated one from the Alexandria database"}, "ground_state": {"method": "r²SCAN+rVV10", "program": "dft", "energy_above_hull_meV_per_atom": 71, "band_gap_eV": 5.31, "band_gap_with_spin_orbit_eV": 4.83, "magnetic_order": "none"}, "run_times": {"this_property": ["HSE06 single point with band energies, 2 runs (12 atoms): 10 s (30 k-points, bands at 3 k-points) and 15 s (48 k-points, bands at 5 k-points) on 16 vCPUs (Intel Xeon).", "HSE06+SOC single point with band energies (12 atoms, 30 k-points, bands at 3 k-points): 54 s on 16 vCPUs (Intel Xeon).", "Together these used 21 vCPU-minutes."]}}